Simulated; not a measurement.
{"formula": "Gd2MgTl", "space_group": "Fm-3m", "property": "optical response and colour of a metal", "method": {"name": "r²SCAN", "program": "dft", "known_error": "In our tests on 21 metals, its reflectance near 633 nm missed the measured one by 4 percentage points in the median, but by 19 to 28 in copper, TiN and AuAl₂, and in an earlier test by 38 in VN."}, "notes": ["The spectrum is that of independent particles, without local fields or spin–orbit coupling. The free electrons' damping isn't calculated, but taken as 0.1 eV. The transitions between bands are smeared by 0.1 eV, and their lifetimes, which would smooth peaks and dips, are left out.", "A reflectance is a flat surface's at normal incidence, and the colour is that of its mirror reflection in daylight. They and ε are means over polarisations. The film is free-standing and has that mean ε, and the sunlight is AM1.5G. The sphere is far smaller than the wavelength, and a value for a range is a mean over photon energy.", "The remaining notes are on the crystal's structure and ground state.", "r²SCAN can choose the wrong magnetic order in a metal."], "caution": "Some of these results are doubtful; see the notes after them.", "values": {"unscreened_plasma_energy_of_free_electrons_eV": null, "lowest_plasmon_eV": null, "interband_onset_eV": null, "reflectance_percent": {"450 nm": 52, "550 nm": 55, "633 nm": 55, "650 nm": 54}, "permittivity_at_633_nm": {"ε1": 2.5, "ε2": 24}, "interband_ε2": {"0.5 eV": 38, "0.75 eV": 36, "1 eV": 39, "1.25 eV": 30, "1.5 eV": 24, "2 eV": 23, "3 eV": 12, "5 eV": 5.2}, "colour_CIELAB": {"L*": 79, "a*": -1, "b*": 2, "C*": 3}, "sunlight_absorbed_by_an_opaque_piece_percent": 45, "daylight_through_a_10_nm_film_percent": 22, "width_of_hyperbolic_range_eV": null, "absorption_of_a_small_sphere_in_water_um2_per_um3": {"400 to 700 nm": 16, "700 to 1350 nm": 4.6}, "mean_interband_ε2_from_800_to_2500_nm": 33}, "structure": {"cell": {"a": 7.607}, "sites": [["Gd", "8c", 0.25, 0.25, 0.25], ["Mg", "4a", 0, 0, 0], ["Tl", "4b", 0.5, 0.5, 0.5]], "relaxed_in": "r²SCAN", "starting_structure": "a calculated one from the Materials Project"}, "ground_state": {"method": "r²SCAN", "program": "dft", "energy_above_hull_meV_per_atom": 11, "magnetic_order": "antiferromagnetic"}, "notes_on_the_results": {"notes": ["In this method it is a semimetal, whose few free carriers depend on how the Fermi level is smeared. Their plasma energy comes out about 1.4 eV, which is too rough to count as a value, and the plasmon gets none either.", "Up to 8 eV, the mean ε₂ of the transitions between bands has a local peak of 39 at 1.0 eV. It is already over 1 at 0.3 eV, the lowest energy that is looked at, so no onset is given.", "At 633 nm, depending on the polarisation, the reflectance runs from 53 to 56%, a contrast of 3 points.", "The absorption of a small sphere of it in water has no strong, clear peak between 0.5 and 5 eV, but rises to 102 μm² per μm³ by 5 eV. The sphere's plasmon needs ε₁ near −3.5 and a small ε₂.", "From 2.01 eV to 2.38 eV, ε₁ is negative for one polarisation and positive for another. But to count as hyperbolic it has to be larger in size than ε₂ in both, and no such range is 0.05 eV wide. Within that stretch it comes nearest at 2.18 eV, where ε is −2.1 + 20i at 45° from a and 2.2 + 21i at 55° from b.", "These are the figures of the magnetic order that is given, and can change much with that order. The plasma energy and colour can be far off if the moments are false. Its magnetic order, with its orbitals, has less symmetry than the structure, and so adds to any difference between polarisations. Domains, or warmth, would average that part out. r²SCAN misplaces the f levels of Gd, so the transitions from or to them are unreliable.", "The order of its spins splits polarisations that the structure makes alike, so its contrast between polarisations and any hyperbolic range may owe something to that order, and aren't given as values.", "The remaining notes are on the crystal's structure and ground state.", "The crystal's relaxation began in space group I4/mmm with 4 atoms in the primitive cell, and ended within 0.03 Å of the higher symmetry of space group Fm-3m.", "In its magnetic order, a distortion strains the crystal by up to 1.0% and shifts atoms by up to 0.01 Å, which is averaged out in the structure that is given."]}, "run_times": {"this_property": ["r²SCAN single point with independent-particle optics (8 atoms, 1,152 k-points, 109 empty bands, k·p interpolation between the k-points, spin-polarised): 4.3 h on 16 vCPUs (AMD EPYC)."]}}